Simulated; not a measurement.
{"formula": "NbV3W", "space_group": "C2/m", "property": "orbital make-up of the electronic states", "method": {"name": "r²SCAN, with Löwdin's projections of the states", "program": "our DFT code", "known_error": "In our tests on 61 crystals, our DFT code and VASP agreed within 0.05 eV on a centre and 1 point on a share nine times in ten, but another choice of orbitals often changes a share by 10 to 60% of itself, and typically moves a centre by 0.1 eV, or by 0.3 for an early metal's d and 0.7 for a metal's p."}, "notes": ["Our DFT code projects the states on free atoms' orbitals, made orthogonal by Löwdin's method, and our own script averages over energy, so counts and shares are approximate.", "A shell's centre is the mean energy of the middle 80% of its filled states, over all its element's atoms, and its marks are the means around their 10% and 90% points. Its count includes its share of the bonds, so a formally empty shell has one too.", "Energies are from the Fermi level, and states are counted down to −17 eV. A shell may have gaps between its marks, so its centre is a mean and needn't be a level. Weight in a distant band can pull a mark far out, and the centre too.", "Densities of states are of both spins, and are converged to about 5%, except beside narrow peaks and in dips. Those at the Fermi level are averaged over about 0.1 eV, so beside a steep edge they take in its tail.", "The rest of the states lies in shells that aren't named, such as most elements' outer s, or in no orbital, as between the atoms. Most metals' empty p shells aren't projected on, so their neighbours' counts and shares take in part of that weight.", "These states are calculated without spin–orbit coupling, which would split W 5d."], "caution": "The crystal's structure or ground state is in some doubt; see the notes after the results.", "structure": {"cell": {"a": 12.892, "b": 4.297, "c": 5.411, "beta": 98.73}, "sites": [["Nb", "4i", 0.1982, 0, 0.1473], ["V", "4i", 0.002, 0, 0.7498], ["V", "4i", 0.1974, 0, 0.643], ["V", "4i", 0.4047, 0, 0.0506], ["W", "4i", 0.4009, 0, 0.5478]], "relaxed_in": "r²SCAN", "starting_structure": "a calculated one from the Alexandria database"}, "values": {"filled_shells": {"Nb 4d": {"electrons_per_atom": 4.4, "centre_eV": -1.93, "lower_mark_eV": -3.7, "upper_mark_eV": -0.4}, "V 3d": {"electrons_per_atom": 3.9, "centre_eV": -1.44, "lower_mark_eV": -3.3, "upper_mark_eV": -0.3}, "W 5d": {"electrons_per_atom": 5.1, "centre_eV": -2.19, "lower_mark_eV": -3.7, "upper_mark_eV": -0.6}}, "states_at_the_fermi_level_per_eV_per_atom": 1.2, "mean_states_per_eV_per_atom_in_ranges_from_the_fermi_level": {"−1.5 to 0 eV": 1.48, "−0.3 to 0 eV": 1.35, "0 to 0.3 eV": 1.05, "0 to 1.5 eV": 0.68}, "shares_at_the_fermi_level_percent": {"V 3d": 63, "Nb 4d": 14, "W 5d": 10, "the rest": 13}, "states_at_the_fermi_level_per_eV_per_atom_of_its_element": {"Nb 4d": 0.84, "V 3d": 1.25, "W 5d": 0.6}}, "ground_state": {"method": "r²SCAN", "program": "our DFT code", "energy_above_hull_meV_per_atom": 87, "magnetic_order": "ferrimagnetic", "kind_of_order_is_decided_in_this_method": false}, "notes_on_the_results": {"notes": ["Within 1.5 eV of the Fermi level the density of states, per eV and atom and averaged over about 0.1 eV, is highest (1.62) at −0.65 eV. It stays above half of that from −2.12 to +0.33 eV, which reaches beyond those 1.5 eV. Within 1.5 eV of the Fermi level it is lowest (0.46) at +0.80 eV.", "The remaining notes are on the crystal's structure and ground state.", "DFT often gives a metal weak moments that the real one lacks, so this one's may not be real."]}, "run_times": {"this_property": ["Our DFT code, r²SCAN single point with density of states (10 atoms, 567 k-points, 3,072-point k-mesh for the density of states, spin-polarised): 1.9 min on 16 vCPUs (AMD EPYC)."]}}